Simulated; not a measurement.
{"formula": "CdZn4O5", "space_group": "I-4m2", "property": "doping limits", "method": {"name": "r²SCAN supercells of the charged native defects, at one k-point, corrected for their size, and set against HSE06's band edges", "program": "VASP 6.6.1, with our DFT code for the band edges and the permittivity, and pydefect 0.10.1 for the correction", "known_error": "Where two crystals' limits differed by 0.75 eV or more, the one with the lower value had reached the higher measured carrier density in 26 of 26 p-type pairs, mostly against three oxides, and 36 of 47 n-type ones, and in wide gaps the limits can be too hopeful by 0.7 eV or more."}, "notes": ["The limits are from vacancies of Cd, Zn and O; interstitial Cd, Zn and O; the antisites O on Cd, O on Zn, Cd on O and Zn on O. Net charges are in brackets, with any spin. With its electrons paired, each is taken at its usual charges, or, if it has none, at growing charges of both signs, up to one that is too great for it, and beyond 4 only as far as its ions' full charges lead. Unpaired electrons are tried where one of those states has a level for them. A listed state needn't be the defect's stable one anywhere in the gap, and at a high charge may include carriers that the host traps beside it. The supercell has 90 atoms, and its images lie 9.8 Å apart. There, at one mean-value k-point, away from Γ, VASP relaxed 79 defect structures with PBEsol, and then, with r²SCAN, each defect's best at each charge that it held. A relaxation stops, often at its first step in the second functional, once it is predicted to gain under 4 meV more in the first or 8 meV in the second, and that gain is counted. One that runs out of steps may have up to 50 meV left. The size correction (after Kumagai and Oba) uses a static permittivity of 10.1 to 10.4 by axis.", "A limit is the Fermi level at which the first of these native defects costs nothing, and says nothing of whether a dopant dissolves or is shallow.", "The remaining notes are on the crystal's structure and ground state.", "The gap of an oxide of Zn, Cd, In or tetravalent Sn in r²SCAN is often half the real one."], "caution": "Some of these results are doubtful; see the notes after them.", "structure": {"cell": {"a": 3.276, "c": 23.46}, "sites": [["Cd", "2a", 0, 0, 0], ["Zn", "4e", 0, 0, 0.2028], ["Zn", "4e", 0, 0, 0.3914], ["O", "2c", 0, 0.5, 0.25], ["O", "4f", 0, 0.5, 0.0615], ["O", "4f", 0, 0.5, 0.6557]], "relaxed_in": "r²SCAN", "starting_structure": "a calculated one, made by putting other elements into a structure from the Materials Project or the Crystallography Open Database and relaxing it with the learned potential PET-OMat"}, "values": {"host_band_gap_eV": 1.89, "p_type_limit_above_valence_band_eV": 0.11, "n_type_limit_below_conduction_band_eV": -1.77, "growth_for_these_limits": "the best for each doping"}, "ground_state": {"method": "r²SCAN", "program": "our DFT code", "energy_above_hull_meV_per_atom": 38, "magnetic_order": "none"}, "notes_on_the_results": {"notes": ["Aligned by the mean electrostatic potential, HSE06's valence-band top lies 0.86 eV below r²SCAN's, and its conduction-band bottom 0.31 eV above r²SCAN's, whose gap is 0.72 eV with the supercell's settings. The chemical potentials are bounded by the crystal's competing phases, calculated in our DFT code with r²SCAN at 0 K, and by O₂ at 1000 K and 1 bar, with free energies from CODATA and the NIST-JANAF tables. Any lower form of its own formula is ignored. These energies put the crystal 38 meV per atom above its competing phases of other formulas, so it is taken as level with them, which narrows the chemical potentials' range or fixes them.", "p-type limit: 0.11 eV, counted from the valence-band top into the gap. With the Fermi level there, the O vacancy (2+) costs nothing. By HSE06's edges that is too near the edge to tell whether p-type doping is hindered. This is with chemical potentials, counted from the elements at 0 K, of −1.41 eV for Cd, −2.17 eV for Zn and −1.10 eV for O, in equilibrium with O₂ gas at 1000 K and 1 bar, solid CdO from the Materials Project and solid ZnO from the Materials Project.", "In that growth, with the Fermi level at the valence-band top, the formation energies, in the order in which the donors would pin it, are −0.22 eV for the O vacancy (2+), −0.05 eV for interstitial Zn (2+), 1.43 eV for Cd on O (4+), 1.52 eV for Cd on O (3+, spin 1/2), 1.32 eV for Cd on O (2+), 1.34 eV for interstitial Cd (2+), 1.56 eV for Zn on O (2+), 3.22 eV for Zn on O (4+), 4.75 eV for O on Zn (+, spin 1/2) and 4.90 eV for O on Cd (+, spin 1/2). Where a defect costs more at a greater charge, by these energies it never takes that charge with the Fermi level in the gap. Around the O vacancy (2+), its 2 nearest Zn (at first 1.97 Å away) move about 0.45 Å outwards, and its 2 nearest Cd (at first 2.18 Å away) move about 0.25 Å outwards.", "n-type limit: −1.77 eV, counted from the conduction-band bottom into the gap, and so inside the band. Only with the Fermi level there would the Cd vacancy (2−) cost nothing. This is with chemical potentials, counted from the elements at 0 K, of 0.00 eV for Cd, −0.76 eV for Zn and −2.51 eV for O, in equilibrium with elemental Cd, solid CdO from the Materials Project and solid ZnO from the Materials Project.", "In that growth, with the Fermi level at the conduction-band bottom, the formation energies, in the order in which the acceptors would pin it, are 3.53 eV for the Cd vacancy (2−), 4.30 eV for the Zn vacancy (2−), 4.74 eV for interstitial O (2−), 9.81 eV for O on Cd (4−), 8.59 eV for O on Cd (3−, spin 1/2), 7.38 eV for O on Cd (2−), 8.28 eV for O on Zn (2−), 4.51 eV for interstitial O (−, spin 1/2), 4.58 eV for the Zn vacancy (−, spin 1/2), 4.82 eV for the Cd vacancy (−, spin 1/2), 7.18 eV for O on Cd (−, spin 1/2) and 7.91 eV for O on Zn (−, spin 1/2). Where a defect costs more at a greater charge, by these energies it never takes that charge with the Fermi level in the gap. Around the Cd vacancy (2−), its 4 nearest O (at first 2.18 Å away) move about 0.05 Å outwards.", "O on Cd (2+), O on Zn (2+) and Zn on O (3+) are left out, since each doesn't hold that charge here, and takes electrons from the valence band or from distant atoms. O on Zn (4−), O on Zn (3−), Cd on O (2−), Cd on O (−), Zn on O (2−) and Zn on O (−) are left out, since each doesn't hold that charge here, and gives electrons to the conduction band or to distant atoms. Whether a defect holds a charge was tested only in PBEsol or r²SCAN, so a state that is left out might be held with the Fermi level between r²SCAN's band edge and HSE06's. Both limits lie beyond r²SCAN's own band edges, so such a state could pin the Fermi level sooner. A hole or an electron in a wide orbital that is made of a band's own states is taken to move with that band's edge from r²SCAN to HSE06. The formation energies above include that change, which is 0.86 eV for O on Cd (+, spin 1/2), 1.71 eV for Zn on O (4+) and 0.86 eV for the Cd vacancy (−, spin 1/2). Far inside a band, a charge state that wasn't calculated can form first. So may one that the defect doesn't hold at the band's edge. Such a limit can therefore be too hopeful, by up to about 1 eV."]}, "run_times": {"this_property": ["Our DFT code, r²SCAN single point (10 atoms, 81 k-points): 4 s on 4 vCPUs (Intel Xeon 6975P-C).", "Our DFT code, HSE06 single point (10 atoms, 144 k-points): 15 min on 16 vCPUs (AMD EPYC).", "Our DFT code, r²SCAN single point with band energies (10 atoms, 243 k-points, bands at 4 k-points): 8 s on 4 vCPUs (AMD EPYC 9R45).", "Our DFT code, r²SCAN DFPT Γ-point phonons, permittivity and Born charges with their ground state (10 atoms, 288 k-points, 1,944-point k-mesh for the density and further k-points of its own for the field's response): 9.3 min on 4 vCPUs (Intel Xeon 6975P-C).", "pydefect, finite-size charge corrections, 101 runs: 2 to 4 s each on 4 vCPUs, summing to 3.7 min.", "Its runs, timed or not, include those on the perfect crystal, and any on an element, but not those behind its hull of competing phases."]}}